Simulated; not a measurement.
{"formula": "NbAu2", "space_group": "P6/mmm", "property": "relaxed structure and ground state", "method": {"name": "HSEsol", "program": "dft", "in_general": "The crystal is relaxed with density functional theory in a plane-wave PAW code, using HSEsol, a hybrid of PBEsol with a quarter of exact exchange at short range, with spin. DFT starts from a learned potential's guess (PET-MAD or PET-OMat) where that lies near the starting structure, and from the starting structure too where the guess goes far. A few collinear magnetic orders are tried wherever a moment survives, and the relaxation keeps the starting symmetry unless such an order lowers it. All this is at 0 K, for perfectly ordered crystals, without zero-point energy, spin–orbit coupling, a Hubbard U or long-range dispersion forces. Here r²SCAN relaxes each crystal first and searches its magnetic orders. HSEsol then relaxes it again on a coarser k-mesh, and its energy is corrected to the usual mesh by the change that r²SCAN shows between the two. In HSE06, where we tested it, that leaves an error of about 2 meV per atom in an insulator, and up to 20 in a metal. Where both functionals give a crystal no moments and a gap of over 0.15 eV, and r²SCAN shows that the coarser mesh displaces its structure, that is corrected in the same way.", "caveats": ["HSEsol keeps HSE06's screening length, which HSE06's authors chose partly by its agreement with 13 solids' measured band gaps."]}, "notes": ["HSEsol began from r²SCAN's result, and ran on a coarser k-mesh. Its energy is corrected to the usual mesh by the change that r²SCAN shows between the two, which in a metal leaves it uncertain by 5 to 20 meV per atom."], "structure": {"cell": {"a": 4.618, "c": 2.703}, "sites": [["Nb", "1a", 0, 0, 0], ["Au", "2d", "1/3", "2/3", 0.5]], "relaxed_in": "HSEsol", "starting_structure": "a measured one from the Crystallography Open Database", "before_relaxation": {"space_group": "P6/mmm", "cell": {"a": 4.61, "c": 2.72}, "sites": [["Nb", "1a", 0, 0, 0], ["Au", "2d", "1/3", "2/3", 0.5]]}}, "values": {"volume_Å3_per_atom": 16.64, "density_g_per_cm3": 16.19, "formation_energy_eV_per_atom": -0.176, "band_gap_eV": 0.0, "magnetic_order": "none"}, "measured": ["Measured at an unlisted temperature: a = 4.610 Å and c = 2.720 Å (Naturwissenschaften 47, 512, 1960; COD 1510446). The relaxed volume is 0.3% smaller."], "notes_on_the_results": {"notes": ["Relaxed NbAu₂: space group P6/mmm, 3 atoms in the primitive cell, 16.64 Å³ per atom, 16.19 g/cm³", "Neighbours: Nb has 2 Nb at 2.70 Å (180° apart) and 12 Au at 2.99 Å. Au has 5 Au (3 at 2.67 and 2 at 2.70 Å) and 6 Nb at 2.99 Å.", "Formation energy: −0.176 eV per atom, from bcc Nb (space group Im-3m) and fcc Au (space group Fm-3m).", "Magnetism: no moments. No lower state with moments came from a search in r²SCAN, or from a start with high spins in HSEsol.", "r²SCAN had relaxed the crystal to 17.20 Å³ per atom.", "Band gap (HSEsol): none, so it is a metal."]}, "run_times": {"this_calculation": ["r²SCAN single point, 6 runs (3 atoms): from 3 s (539 k-points) to 14 s (832 k-points, spin-polarised, light settings) on 4 vCPUs, summing to 41 s.", "r²SCAN relaxation, 3 runs (3 atoms): from 9 s (896 k-points, spin-polarised, 5 steps) to 36 s (4,704 k-points, 4 steps) on 4 vCPUs, summing to 55 s.", "HSEsol single point, 3 runs (3 atoms, 539 k-points): from 20 s to 38 s (spin-polarised) on 16 vCPUs (AMD EPYC), summing to 93 s.", "HSEsol relaxation (3 atoms, 539 k-points, 6 steps): 2.1 min on 16 vCPUs (AMD EPYC).", "Together these used 65 vCPU-minutes."]}}